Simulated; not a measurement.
{"formula": "CoNiSb", "space_group": "P4/nmm", "property": "plasma frequency and Fermi velocity", "method": {"name": "r²SCAN", "program": "The DFT code and BoltzTraP2 26.3.1", "known_error": "In our tests on 28 metals, its plasma frequencies missed the measured ones by 13% in the median and were mostly too high, most of all in the magnets Fe and FeSn, at 1.7 and 2.6 times the measured."}, "notes": ["BoltzTraP2 interpolated the bands from 485 irreducible k-points. The sums over the Fermi surface are at 300 K, without spin–orbit coupling, averaged over magnetic domains. The plasma frequency is Drude's, unscreened. All electrons are taken to have one mean free path λ, which isn't calculated. Correlations that make electrons heavier are left out.", "These are the figures of the magnetic order that is given, and can change much with that order.", "The remaining notes are on the crystal's structure and ground state.", "r²SCAN puts the magnetic metals Cr, Fe and Co too low in energy beside many of their compounds, so one that has been made can seem unstable, most of all where that element is among its competing phases.", "A non-collinear magnetic order, of which none was calculated, may be lower.", "r²SCAN can give a metal moments that are too large, or that the real one lacks, and can choose the wrong order."], "caution": "The crystal's structure or ground state is in some doubt; see the notes after the results.", "values": {"plasma_frequency_eV": 2.86, "rms_fermi_velocity_1e5_m_per_s": 2.09, "resistivity_times_mean_free_path_1e-16_ohm_m2": 14.5, "lowest_plasma_frequency_eV": 1.85, "highest_plasma_frequency_eV": 3.25, "resistivity_times_mean_free_path_along_best_axis_1e-16_ohm_m2": 11.8, "resistivity_times_mean_free_path_along_worst_axis_1e-16_ohm_m2": 27.1}, "structure": {"origin_choice": 2, "cell": {"a": 3.968, "c": 5.825}, "sites": [["Ni", "2a", 0.75, 0.25, 0], ["Co", "2c", 0.25, 0.25, 0.2574], ["Sb", "2c", 0.25, 0.25, 0.7099]], "relaxed_in": "r²SCAN", "starting_structure": "a guess, made by putting other elements into a known structure and scaling its cell"}, "ground_state": {"method": "r²SCAN", "program": "dft", "energy_above_hull_meV_per_atom": 220, "magnetic_order": "antiferromagnetic"}, "notes_on_the_results": {"notes": ["The plasma frequency is 3.25 eV in the ab plane and 1.85 along c, with a root mean square of 2.86. On their own k-mesh, these sums have 1.09 states per eV and atom at the Fermi level.", "The resistivity times λ is 11.8 × 10⁻¹⁶ Ω m² in the ab plane and 27.1 along c, with a harmonic mean of 14.5.", "The remaining notes are on the crystal's structure and ground state.", "The crystal's relaxation moved far from the starting structure.", "Another structure of this formula, one built by analogy with a form of MnCoSb, in space group Fm-3m, lies 30 meV per atom below the crystal.", "In its magnetic order, a distortion strains the crystal by up to 1.3%, which is averaged out in the structure that is given."]}, "run_times": {"this_property": ["r²SCAN single point with band energies, 6 runs (12 atoms, 512 k-points, spin-polarised): from 32 s (bands at 77 k-points) to 66 s (bands at 320 k-points) on 16 vCPUs (AMD EPYC), summing to 4.9 min.", "BoltzTraP2, band interpolation and Boltzmann transport, 3 runs (12 atoms, 18 bands): from 6 s (77 irreducible k-points) to 6 s (485 irreducible k-points) on 4 vCPUs (Intel Xeon), summing to 18 s.", "Together these used 80 vCPU-minutes."]}}